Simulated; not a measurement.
{"formula": "ScNi2Ga3", "space_group": "P6/mmm", "property": "optical response and colour of a metal", "method": {"name": "r²SCAN", "program": "dft", "known_error": "In our tests on 21 metals, its reflectance near 633 nm missed the measured one by 4 percentage points in the median, but by 19 to 28 in copper, TiN and AuAl₂, and in an earlier test by 38 in VN."}, "notes": ["The spectrum is that of independent particles, without local fields or spin–orbit coupling. The free electrons' damping isn't calculated, but taken as 0.1 eV. The transitions between bands are smeared by 0.1 eV, and their lifetimes, which would smooth peaks and dips, are left out.", "A reflectance is a flat surface's at normal incidence, and the colour is that of its mirror reflection in daylight. They and ε are means over polarisations. The film is free-standing and has that mean ε, and the sunlight is AM1.5G. The sphere is far smaller than the wavelength, and a value for a range is a mean over photon energy.", "The lowest plasmon is taken as the first energy at which ε₁ rises through zero with an ε₂ under 2, or under 5 if that zero is sharp. The strongest peak of energy loss can lie far higher. Over 8 eV ε₁ often grazes zero, so the plasmon can be many eV wide, and another zero could have counted. Its energy hasn't been tested against measurement."], "values": {"unscreened_plasma_energy_of_free_electrons_eV": 4.84, "least_unscreened_plasma_energy_over_polarisations_eV": 4.7, "polarisation_of_plasmon_and_onset": "none, as they are those of the mean ε", "lowest_plasmon_eV": 15.41, "interband_onset_eV": null, "reflectance_percent": {"450 nm": 45, "550 nm": 47, "633 nm": 47, "650 nm": 46}, "permittivity_at_633_nm": {"ε1": 6.1, "ε2": 17}, "interband_ε2": {"0.5 eV": 83, "0.75 eV": 35, "1 eV": 17, "1.25 eV": 10, "1.5 eV": 9.6, "2 eV": 17, "3 eV": 17, "5 eV": 11}, "colour_CIELAB": {"L*": 74, "a*": 1, "b*": 1, "C*": 1}, "sunlight_absorbed_by_an_opaque_piece_percent": 45, "daylight_through_a_10_nm_film_percent": 27, "width_of_hyperbolic_range_eV": 0.0, "absorption_of_a_small_sphere_in_water_um2_per_um3": {"400 to 700 nm": 13, "700 to 1350 nm": 8.7}, "mean_interband_ε2_from_800_to_2500_nm": 26}, "structure": {"cell": {"a": 5.06, "c": 3.932}, "sites": [["Sc", "1a", 0, 0, 0], ["Ni", "2c", "1/3", "2/3", 0], ["Ga", "3g", 0.5, 0, 0.5]], "relaxed_in": "r²SCAN", "starting_structure": "a calculated one from the Alexandria database"}, "ground_state": {"method": "r²SCAN", "program": "dft", "energy_above_hull_meV_per_atom": 67, "magnetic_order": "none"}, "notes_on_the_results": {"notes": ["The free electrons' plasma energy is 4.84 eV (4.7 across c and 5.1 along c). The mean ε₁ first rises through zero at 1.47 eV, but with an ε₂ of 10 that is too damped to count as a plasmon. The lowest zero that is sharp, or has little loss, is the plasmon at 15.41 eV.", "Up to 8 eV, the mean ε₂ of the transitions between bands has local peaks of 85 at 0.5 eV and 19 at 3.1 eV. It is already over 1 at 0.3 eV, the lowest energy that is looked at, so no onset is given. A clear window, in which it stays under 1 just above the plasmon, is looked for only where the plasmon lies under 5 eV.", "At 633 nm, depending on the polarisation, it reflects 46% across c and 49% along c, a contrast of 3 points.", "Between 0.5 and 5 eV, a small sphere of it in water absorbs with its most prominent peak at 1.43 eV, where its cross-section for each volume is 13 μm² per μm³ and ε is −4.0 + 11i for the polarisation that absorbs most. By 5 eV that cross-section has risen further, to 48. The sphere's plasmon needs ε₁ near −3.5 and a small ε₂.", "From 3.77 eV to 4.66 eV, ε₁ is negative for one polarisation and positive for another, and that is the widest of several such stretches. But to count as hyperbolic it has to be larger in size than ε₂ in both, and no such range is 0.05 eV wide. Within that stretch it comes nearest at 4.17 eV, where ε is 2.5 + 11i across c and −2.8 + 8.9i along c."]}, "run_times": {"this_property": ["r²SCAN single point with independent-particle optics (6 atoms, 891 k-points, 88 bands, k·p interpolation between the k-points): 97 s on 4 vCPUs (Intel Xeon)."]}}